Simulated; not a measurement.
{"formula": "CaCrB3O7", "space_group": "Cmme", "property": "relaxed structure and formation energy", "method": {"name": "r²SCAN+U (U = 1 eV on Cr)", "program": "dft", "known_error": "On oxides and halides with a U in our tests, it missed measured formation enthalpies by 0.03 eV per atom and volumes by 1% on average. Its competing phases and elements may have used one too. Put on one zero, their energies agreed within 0.13 meV per atom in nine of ten, but about one magnetic run in fifty ended in another state."}, "notes": ["A learned potential took the relaxation's first steps, and DFT finished it. No distortion of lower symmetry was looked for, except any that an order of spins or orbitals brings, so the crystal may be unstable against one.", "The hull is built from a list of measured and predicted phases of these elements, in the same method. Most of those were relaxed by a learned potential and then loosely by DFT, which in a few left the potential's cell as it was.", "The energies of the metals with a U, and of O₂, F₂ and Cl₂, each have a shift that is fitted to measured formation enthalpies.", "A label such as B1 counts that element's sites, in the structure's order.", "The formation energy is relative to fcc Ca, Cr's fitted energy, α-rhombohedral B and O₂'s fitted energy.", "Our list of phases has no other structure of this formula, so none was compared.", "In our tests on oxides, the gap in r²SCAN with a U missed measured ones by 0.5 eV on average, and was about as often too wide as too narrow.", "r²SCAN+U can choose the wrong magnetic order, or give one to a crystal that really has none."], "caution": "Some of these results are doubtful; see the notes after them.", "values": {"formation_energy_eV_per_atom": -2.829, "energy_above_hull_meV_per_atom": 0, "band_gap_eV": 3.02, "gap_is_direct": false, "least_direct_gap_eV": 3.04, "density_g_per_cm3": 3.73, "volume_Å3_per_atom": 8.76, "magnetic_order": "ferromagnetic", "kind_of_order_is_decided_in_this_method": false, "net_moment_μB_per_formula_unit": 3.0, "dimensions_of_bonding": 3, "is_polar": false, "nearest_neighbours_Å": {"B–O": 1.39, "Cr–O": 1.93, "Ca–O": 2.45}, "neighbours": {"Ca": "10 O (2 at 2.45, 4 at 2.61 and 4 at 2.62 Å)", "Cr": "6 O (2 at 1.93 and 4 at 2.01 Å) [CrO₆ octahedron, angles 71 to 109°]", "B1 and B2": "4 O at 1.39 to 1.55 Å", "O1": "2 B at 1.45 Å (131° apart) and 2 Ca at 2.45 Å", "O2": "1 B at 1.39 Å, 1 Cr at 1.93 Å (B–O–Cr 123°) and 2 Ca at 2.61 Å", "O3": "2 B at 1.47 and 1.55 Å (117° apart), 1 Cr at 2.01 Å and 1 Ca at 2.62 Å"}, "shortest_distances_of_other_pairs_Å": {"Ca–Cr": 3.56, "Ca–Ca": 3.96, "Cr–Cr": 3.96}, "lowest_mixture_of_other_formulas": [{"formula": "Ca2B6O11", "space_group": "P2_1/c", "share_of_atoms": 0.792, "formation_energy_eV_per_atom": -2.943, "structure_is_from": "the Materials Project"}, {"formula": "Cr2O3", "space_group": "R-3c", "share_of_atoms": 0.208, "formation_energy_eV_per_atom": -2.375, "structure_is_from": "the Materials Project"}], "energy_above_that_mixture_meV_per_atom": -5}, "structure": {"cell": {"a": 7.925, "b": 11.839, "c": 4.483}, "sites": [["Ca", "4e", 0.25, 0.25, 0], ["Cr", "4c", 0, 0, 0], ["B", "4b", 0.25, 0, 0.5], ["B", "8m", 0, 0.1386, 0.4568], ["O", "4g", 0, 0.25, 0.3229], ["O", "8m", 0, 0.1373, 0.7671], ["O", "16o", 0.1476, 0.0742, 0.3075]], "relaxed_in": "r²SCAN+U (U = 1 eV on Cr)", "before_relaxation": {"source": "a guess, made by putting other elements into another crystal's structure, and relaxing or resizing it with learned potentials", "space_group": "Cmme", "cell": {"a": 7.946, "b": 11.827, "c": 4.489}, "sites": [["Ca", "4e", 0.25, 0.25, 0], ["Cr", "4c", 0, 0, 0], ["B", "4b", 0.25, 0, 0.5], ["B", "8m", 0, 0.1387, 0.4572], ["O", "4g", 0, 0.25, 0.3231], ["O", "8m", 0, 0.1373, 0.7675], ["O", "16o", 0.1473, 0.0742, 0.308]]}}, "notes_on_the_results": {"notes": ["Another state ties with parallel spins, which are shown by convention.", "The lowest orders that were compared lie within 1 meV per magnetic atom of each other, so in this method the crystal would order only below about 10 K, if at all, unless other pairs of spins couple more strongly.", "Through its 10 O, Ca shares faces with 2 Ca, edges with 4 Cr and 4 B, and corners with 8 B. Through its 6 O, Cr shares edges with 4 Ca and 2 B, and corners with 6 B. Through its 4 O, B1 shares corners with 4 Ca, 4 Cr and 4 B (B–O–B 117°). Through its 4 O, B2 shares edges with 2 Ca and 1 Cr, and corners with 2 Ca, 1 Cr and 3 B (B–O–B 117 to 131°).", "The relaxed crystal is itself among the listed phases, one built by analogy with a form of CaAlB₃O₇.", "The magnetic order is undecided, since the lowest states are too close to rank with confidence.", "The gap depends on the order: in r²SCAN+U and on the same k-points, another state, with opposed spins and no net moment, has a gap that is 0.41 eV wider.", "Occupations of the d shells' natural orbitals, out of 1 for each spin, with U = 1 eV on Cr: Cr, majority 0.99 × 3, 0.32, 0.29 and minority 0.26, 0.22, 0.09, 0.08, 0.04.", "The band gap is indirect, from the zone-boundary point k = (0, 1, 0) to Γ. Both edges of the gap belong to the majority spin. The least direct gap within one spin lies at the zone-boundary point k = (0, 1, 0). Here k is in the reciprocal axes of the conventional cell."]}, "run_times": {"relaxation_and_ground_state": ["The learned potential PET-OMat, first guess at the structure, which DFT may not use (24 atoms): 8 s on 4 vCPUs (Intel Xeon).", "r²SCAN+U single point, 12 runs: from 9 s (24 atoms, 32 k-points, light settings) to 30 s (48 atoms, 16 k-points, spin-polarised, light settings) on 4 vCPUs (AMD EPYC), summing to 3.9 min.", "r²SCAN+U single point, 6 runs (spin-polarised): from 14 s (24 atoms, 224 k-points) to 33 s (48 atoms, 5×5×5 k-mesh) on 16 vCPUs (AMD EPYC), summing to 2.0 min.", "r²SCAN+U relaxation (24 atoms, 54 k-points, spin-polarised, 6 steps): 12 s on 16 vCPUs (AMD EPYC).", "r²SCAN+U single point with band energies, 2 runs (24 atoms, 250 k-points, spin-polarised): 18 s (bands at 16 k-points) and 27 s (bands at 71 k-points) on 16 vCPUs (AMD EPYC).", "Together these used 63 vCPU-minutes."]}}